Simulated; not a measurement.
{"formula": "MgZnSi2O6", "space_group": "Pbca", "property": "electric field gradients and quadrupole couplings", "method": {"name": "r²SCAN", "program": "dft", "known_error": "In our tests on 74 crystals, 83 quadrupole couplings of various elements lay typically 10% from the measured ones, and within 25% four times in five, though small ones can be far off."}, "notes": ["The gradients are for atoms at rest. Vzz is the tensor's principal value of largest size. A coupling is the size of eQVzz/h, for the isotope's tabulated quadrupole moment Q (Stone, IAEA, INDC(NDS)-0833, 2021). A site's number counts its element's sites in the structure's order.", "The remaining notes are on the crystal's structure and ground state.", "The gap in r²SCAN is typically 20 to 30% too narrow, by our tests."], "caution": "Some of these results are doubtful; see the notes after them.", "structure": {"cell": {"a": 5.269, "b": 18.148, "c": 9.032}, "sites": [["Mg", "8c", 0.1024, 0.1247, 0.1504], ["Zn", "8c", 0.1054, 0.1251, 0.4933], ["Si", "8c", 0.0797, 0.7251, 0.6624], ["Si", "8c", 0.2221, 0.027, 0.8347], ["O", "8c", 0.0755, 0.6856, 0.1673], ["O", "8c", 0.0907, 0.6879, 0.5007], ["O", "8c", 0.0679, 0.5523, 0.7097], ["O", "8c", 0.1598, 0.1948, 0.7412], ["O", "8c", 0.2021, 0.5677, 0.9868], ["O", "8c", 0.2206, 0.5628, 0.3356]], "relaxed_in": "r²SCAN", "starting_structure": "a calculated one from the Open Quantum Materials Database"}, "values": {"sites": {"Mg": {"Vzz_1e21_V_per_m2": -1.2, "asymmetry": 0.29, "isotope": "25Mg", "quadrupole_coupling_size_MHz": 5.79, "highest_NQR_line_MHz": 1.71}, "Zn": {"Vzz_1e21_V_per_m2": -9.17, "asymmetry": 0.24, "Vzz_axis": "towards a neighbouring O", "isotope": "67Zn", "quadrupole_coupling_size_MHz": 27.1, "highest_NQR_line_MHz": 8.02}, "Si1": {"Vzz_1e21_V_per_m2": -2.67, "asymmetry": 0.46}, "Si2": {"Vzz_1e21_V_per_m2": -2.84, "asymmetry": 0.28}, "O1": {"Vzz_1e21_V_per_m2": 4.85, "asymmetry": 0.46, "isotope": "17O", "quadrupole_coupling_size_MHz": 3.0, "highest_NQR_line_MHz": 0.868}, "O2": {"Vzz_1e21_V_per_m2": -5.51, "asymmetry": 0.88, "isotope": "17O", "quadrupole_coupling_size_MHz": 3.41, "highest_NQR_line_MHz": 0.921}, "O3": {"Vzz_1e21_V_per_m2": 8.68, "asymmetry": 0.51, "isotope": "17O", "quadrupole_coupling_size_MHz": 5.37, "highest_NQR_line_MHz": 1.54}, "O4": {"Vzz_1e21_V_per_m2": 8.03, "asymmetry": 0.32, "isotope": "17O", "quadrupole_coupling_size_MHz": 4.97, "highest_NQR_line_MHz": 1.46}, "O5": {"Vzz_1e21_V_per_m2": -5.95, "asymmetry": 1.0, "isotope": "17O", "quadrupole_coupling_size_MHz": 3.68, "highest_NQR_line_MHz": 0.974}, "O6": {"Vzz_1e21_V_per_m2": 4.79, "asymmetry": 0.53, "isotope": "17O", "quadrupole_coupling_size_MHz": 2.97, "highest_NQR_line_MHz": 0.849}}}, "ground_state": {"method": "r²SCAN", "program": "dft", "energy_above_hull_meV_per_atom": 6, "magnetic_order": "none"}, "notes_on_the_results": {"notes": ["Where the asymmetry is near 1, Vzz's sign and axis say little."]}, "run_times": {"this_property": ["r²SCAN single point with electric field gradients (80 atoms, 40 k-points): 56 s on 16 vCPUs (Intel Xeon)."]}}